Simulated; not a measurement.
{"formula": "PS3F", "space_group": "Pc", "property": "effective masses", "method": {"name": "r²SCAN+rVV10 without spin–orbit coupling or phonons, as the bare bands' conductivity masses, averaged over each edge's carriers at 300 K", "program": "The DFT code and BoltzTraP2 26.3.1", "known_error": "In our tests against HSE06 with spin–orbit coupling, r²SCAN's mean masses were 8% off for the electrons of 12 semiconductors and 13% off for the holes of nine, which were mostly too light."}, "notes": ["A carrier's mass is the harmonic mean over directions.", "The distance to the next band is the least at one k-point, among the states within 0.1 eV of the edge.", "Coordinates of k are in the reciprocal axes of the conventional cell.", "The remaining notes are on the crystal's structure and ground state.", "The gap in r²SCAN+rVV10 is typically 20 to 30% too narrow, by our tests."], "caution": "The crystal's structure or ground state is in some doubt; see the notes after the results.", "structure": {"cell": {"a": 6.504, "b": 6.433, "c": 6.952, "beta": 129.59}, "sites": [["P", "2a", 0, 0.1981, 0], ["S", "2a", -0.0834, 0.1189, 0.5126], ["S", "2a", 0.2225, 0.2119, 0.872], ["S", "2a", 0.6892, 0.3665, 0.829], ["F", "2a", 0.2371, 0.2566, 0.2774]], "relaxed_in": "r²SCAN+rVV10", "starting_structure": "a calculated one from the Alexandria database"}, "values": {"electron_mass_mₑ": 2.0, "electron_masses_by_direction_mₑ": {"at 3° from [101]": 1.2, "along b": 1.9, "at 2° from [10−1]": 8.1}, "electron_density_of_states_mass_mₑ": 2.3, "effective_density_of_conduction_states_at_300_K_per_cm3": 8.8e+19, "conduction_bottom_at": "zone-boundary point k = (0.5, 0, 0)", "distance_to_the_next_conduction_band_eV": 0.02, "hole_mass_mₑ": 1.5, "hole_masses_by_direction_mₑ": {"along b": 1.3, "at 10° from a": 1.3, "at 10° from the normal to the ab plane": 2.3}, "hole_density_of_states_mass_mₑ": 2.2, "effective_density_of_valence_states_at_300_K_per_cm3": 8.3e+19, "valence_top_at": "near k = (0.06, 0, −0.51)", "distance_to_the_next_valence_band_eV": 0.0}, "ground_state": {"method": "r²SCAN+rVV10", "program": "dft", "energy_above_hull_meV_per_atom": 79, "magnetic_order": "none"}, "notes_on_the_results": {"notes": ["The remaining notes are on the crystal's structure and ground state.", "The crystal's relaxation moved far from the starting structure."]}, "run_times": {"this_property": ["r²SCAN+rVV10 single point with band energies, 5 runs (10 atoms, 48 k-points): from 7 s (bands at 77 k-points) to 13 s (bands at 320 k-points) on 16 vCPUs (AMD EPYC), summing to 51 s.", "r²SCAN+rVV10 single point with band energies (10 atoms, 48 k-points, bands at 1 k-point): 9 s on 4 vCPUs (AMD EPYC).", "BoltzTraP2, band interpolation and Boltzmann transport (10 atoms, 4 bands, 581 irreducible k-points): 8 s on 4 vCPUs (AMD EPYC).", "Together these used 15 vCPU-minutes."]}}